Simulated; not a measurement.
{"material": "Ti2CdC", "space_group": "P6_3/mmc (194)", "method": "Plane-wave PAW DFT in our DFT code, on a perfect, fully ordered crystal, which may really be disordered, or stable only at another pressure or temperature. The main method, r²SCAN, relaxed it at 0 K within its space group, and searched its primitive cell for a lower electronic or magnetic state. Its Fermi surface is in r²SCAN, PBEsol, LAK (the meta-GGA of Lebeda, Aschebrock and Kümmel), HSE06 and r²SCAN with spin–orbit coupling, all from that structure and any moments, with no further search. Spin–orbit coupling is left out unless it's named. The interpolated bands were cut into sheets at a row of energies, for a thermal mean at 295 K, and Chambers's formula was summed over the electrons' semiclassical orbits on them, without magnetic breakdown. Except in any section on phonons, the scattering isn't calculated. Every state is assumed to have either the same mean free path λ or the same relaxation time, whose size then cancels from the weak-field Hall coefficient. In PBEsol the sheets are the program's coarser ones, since the run with the usual ones failed. The Hall tensors for assumed scattering in PBEsol, at 295 K, and any bands' parts of them, come instead from further runs, in which our own code summed the weak-field limit of Chambers's formula over the sheets' triangles, with no orbits. Those sheets were cut at the usual accuracy, though in PBEsol without the program's optional refinement.", "definitions": "The Hall tensor R is that of E = (R B) × J, and is negative for electrons. Its mean is a third of its trace. The Hall density is 1/|eR|, from that mean, and counts the carriers only for a single round pocket. ρλ is the resistivity times an equal path, and its mean is that of the mean conductivity. The Hall mobility is the size of the mean R over the mean resistivity, so in an anisotropic metal it mixes directions. It's left out where the anisotropy is extreme, or puts it above the mobility for every choice of axes. The ballistic conductance is per area of the named plane. x lies along a, y in the plane of a and b, and z at right angles to both.", "tests": "Our tests, as shares of a Hall tensor's largest component (or of 0.5e-10 m³/C, if that is more), for assumed scattering: in the main method, finer meshes and sheets moved about 4,000 metals' tensors at 0 K by a median 0.3%, about one in 100 by over 10%, and the worst by 56%. Our own sum over the triangles stands in for the orbits where the usual sheets failed, where ρλ differs over tenfold between directions, or where the tensors at 0 and 295 K lie very far apart. In PBEsol, VASP with BoltzTraP2 repeated 131 cells of up to 8 atoms within a median 2.5% for equal paths and 5% for equal times, though a tenth were over about 20% off, and the worst 73%. The finer settings moved the mean transverse magnetoresistance at 100 T nm by a median 0.3% of itself and up to 20%, where it's over 0.001%. HSE06's k-mesh is twice as coarse as the others', and neither it nor the phonons' meshes were tested.", "lab_check": "Our Hall coefficients missed their lab check, which was fixed beforehand for equal paths. In 15 nonmagnetic compounds at room temperature, two of them silicides and none an aluminide, the main method's differed from the measured ones by a median 59%, with one sign wrong, and 5 of 14 elements' signs were wrong too. For equal times the compounds' differed by 57%, with no sign wrong. With the phonons' own scattering they differed by 39%, with no sign wrong, in the 14 that gave a value. Most of the measurements are of films or were read off figures, and three doubtful ones were left out. Other studies of three of our worst misses, which we looked for only afterwards, differ from those used by up to tenfold and lie nearer to ours, so these figures may overstate our errors up to twofold.", "series": ["Crystals in P6_3/mmc with 2 C, 4 Ti and 2 X in the primitive cell: Hall coefficients"], "doubts": ["Some of these results are doubtful; see the notes after them."], "with_the_phonons'_scattering": "Its phonons weren't calculated, so its stability is unchecked too.", "Hall_coefficient_at_295_K_for_assumed_scattering_1e-10_m3_C": {"r²SCAN": {"equal_mean_free_paths": {"field along a": 6.1, "field along c": 0.852, "mean": 4.35}, "equal_relaxation_times": {"field along a": 6.53, "field along c": -0.282, "mean": 4.26}}, "PBEsol": {"equal_mean_free_paths": {"field along a": 4.49, "field along c": 1.01, "mean": 3.33}, "equal_relaxation_times": {"field along a": 5.26, "field along c": 0.051, "mean": 3.52}}, "LAK": {"equal_mean_free_paths": {"field along a": 5.88, "field along c": 0.766, "mean": 4.17}, "equal_relaxation_times": {"field along a": 6.57, "field along c": -0.396, "mean": 4.25}}, "HSE06": {"equal_mean_free_paths": {"field along a": 7.2, "field along c": 0.656, "mean": 5.01}, "equal_relaxation_times": {"field along a": 7.07, "field along c": -0.362, "mean": 4.59}}, "r²SCAN with spin–orbit coupling": {"equal_mean_free_paths": {"field along a": 6.27, "field along c": 0.843, "mean": 4.46}, "equal_relaxation_times": {"field along a": 6.94, "field along c": -0.194, "mean": 4.56}}}, "its_mean_for_equal_paths": {"sign": "All 5 methods with a value have it positive, though they share that assumption.", "range_across_methods_1e-10_m3_C": 1.68, "as_percent_of_their_mean_size": 39.0}, "from_that_mean": {"r²SCAN": {"sign": "as of holes", "Hall_density_1e22_per_cm3": 1.44, "Hall_density_per_atom": 0.214, "Hall_mobility_for_each_nm_of_path_cm2_V_s": 3.05}, "PBEsol": {"sign": "as of holes", "Hall_density_1e22_per_cm3": 1.87, "Hall_density_per_atom": 0.28, "Hall_mobility_for_each_nm_of_path_cm2_V_s": 2.4}, "LAK": {"sign": "as of holes", "Hall_density_1e22_per_cm3": 1.5, "Hall_density_per_atom": 0.223, "Hall_mobility_for_each_nm_of_path_cm2_V_s": 2.91}, "HSE06": {"sign": "as of holes", "Hall_density_1e22_per_cm3": 1.24, "Hall_density_per_atom": 0.186, "Hall_mobility_for_each_nm_of_path_cm2_V_s": 3.45}, "r²SCAN with spin–orbit coupling": {"sign": "as of holes", "Hall_density_1e22_per_cm3": 1.4, "Hall_density_per_atom": 0.209, "Hall_mobility_for_each_nm_of_path_cm2_V_s": 3.11}}, "by_band_in_r²SCAN_for_equal_paths": {"about": "The bands near the Fermi level, upwards in energy, but for those with next to no part. Two that a screw axis sticks together on a face of the zone count as one.", "bands": [{"percent_of_the_conductivity": 48.0, "part_of_the_mean_Hall_coefficient_1e-10_m3_C": 6.26}, {"percent_of_the_conductivity": 52.0, "part_of_the_mean_Hall_coefficient_1e-10_m3_C": -1.91}]}, "magnetoresistance": {"about": "The rise of the resistivity in a field, in % and to no finer than 0.001, for equal paths. It depends only on the field times the path. A mean is over fields and currents along x, y and z. These values have no lab check.", "transverse_mean": {"r²SCAN": {"100 T nm": 1.1, "1000 T nm": 45.0}, "PBEsol": {"100 T nm": 1.6, "1000 T nm": 50.0}, "LAK": {"100 T nm": 1.1, "1000 T nm": 45.0}, "HSE06": {"100 T nm": 0.9, "1000 T nm": 43.0}, "r²SCAN with spin–orbit coupling": {"100 T nm": 2.8, "1000 T nm": 75.0}}, "longitudinal_mean": {"r²SCAN": {"100 T nm": 0.54, "1000 T nm": 9.6}, "PBEsol": {"100 T nm": 0.76, "1000 T nm": 12.0}, "LAK": {"100 T nm": 0.49, "1000 T nm": 9.1}, "HSE06": {"100 T nm": 0.37, "1000 T nm": 6.8}, "r²SCAN with spin–orbit coupling": {"100 T nm": 0.54, "1000 T nm": 9.1}}, "in_r²SCAN_at_100_T_nm": {"field along x": {"current along x": 0.17, "current along y": 0.28, "current along z": 2.0}, "field along y": {"current along x": 0.28, "current along y": 0.17, "current along z": 2.0}, "field along z": {"current along x": 1.0, "current along y": 1.0, "current along z": 1.3}}}, "Fermi_surface": {"r²SCAN": {"rho_lambda_1e-16_ohm_m2": {"along a": 10.4, "along c": 57.3, "mean": 14.3}, "mean_speed_1e5_m_s": 5.08, "ballistic_conductance_1e15_S_m2": {"(0001)": 0.2, "(10-10)": 0.644, "(11-20)": 0.624, "(10-11)": 0.635}}, "PBEsol": {"rho_lambda_1e-16_ohm_m2": {"along a": 10.4, "along c": 42.8, "mean": 13.9}, "mean_speed_1e5_m_s": 4.54, "ballistic_conductance_1e15_S_m2": {"(0001)": 0.244, "(10-10)": 0.651, "(11-20)": 0.63, "(10-11)": 0.643}}, "LAK": {"rho_lambda_1e-16_ohm_m2": {"along a": 10.4, "along c": 58.7, "mean": 14.3}, "mean_speed_1e5_m_s": 5.25, "ballistic_conductance_1e15_S_m2": {"(0001)": 0.195, "(10-10)": 0.642, "(11-20)": 0.622, "(10-11)": 0.633}}, "HSE06": {"rho_lambda_1e-16_ohm_m2": {"along a": 10.5, "along c": 62.4, "mean": 14.5}, "mean_speed_1e5_m_s": 6.29, "ballistic_conductance_1e15_S_m2": {"(0001)": 0.185, "(10-10)": 0.634, "(11-20)": 0.615, "(10-11)": 0.625}}, "r²SCAN with spin–orbit coupling": {"rho_lambda_1e-16_ohm_m2": {"along a": 10.4, "along c": 59.2, "mean": 14.3}, "mean_speed_1e5_m_s": 5.03, "ballistic_conductance_1e15_S_m2": {"(0001)": 0.194, "(10-10)": 0.643, "(11-20)": 0.623, "(10-11)": 0.633}}}, "at_0_K": {"Hall_coefficient_1e-10_m3_C": {"r²SCAN": {"equal_mean_free_paths": {"field along a": 6.51, "field along c": 0.852, "mean": 4.62}, "equal_relaxation_times": {"field along a": 6.7, "field along c": -0.248, "mean": 4.38}}}, "largest_change_of_a_component_with_finer_meshes_and_sheets_in_r²SCAN": {"equal_mean_free_paths": {"1e-10_m3_C": 0.015, "percent_of_the_largest_component": 0.2}, "equal_relaxation_times": {"1e-10_m3_C": 0.01, "percent_of_the_largest_component": 0.1}}}, "copper_calculated_likewise": {"Hall_coefficient_at_295_K_1e-10_m3_C": {"with_the_phonons'_scattering": {"r²SCAN": -0.399, "PBEsol": -0.389, "RPBE": -0.477}, "equal_mean_free_paths": {"r²SCAN": -0.357, "PBEsol": -0.358, "LAK": -0.35, "HSE06": -0.375}, "equal_relaxation_times": {"r²SCAN": -0.452, "PBEsol": -0.453, "LAK": -0.444, "HSE06": -0.472}}, "transverse_magnetoresistance_at_100_T_nm_percent": {"r²SCAN": 0.027, "PBEsol": 0.027, "LAK": 0.027, "HSE06": 0.028}}, "structure_in_r²SCAN": {"conventional_cell": {"lengths_A": [3.0872, 3.0872, 14.4603], "angles_deg": [90.0, 90.0, 120.0]}, "primitive_vectors_A": [[3.0872, 0.0, 0.0], [-1.5436, 2.6736, 0.0], [0.0, 0.0, 14.4603]], "fractional_sites": [["Ti", 0.3333, 0.6667, 0.578], ["Ti", 0.6667, 0.3333, 0.078], ["Ti", 0.6667, 0.3333, 0.422], ["Ti", 0.3333, 0.6667, 0.922], ["Cd", 0.3333, 0.6667, 0.25], ["Cd", 0.6667, 0.3333, 0.75], ["C", 0.0, 0.0, 0.0], ["C", 0.0, 0.0, 0.5]]}, "notes_on_the_results": {"doubts": ["In HSE06 the program warned of a possible lower state, with a gap or unpaired spins, though true metals can get that warning too. None was searched for.", "For a field along at least one axis, the Hall coefficient's sign depends on the scattering.", "In r²SCAN its ρλ differs 5.5-fold between directions, so a polycrystal's Hall coefficient can lie far from this mean."]}, "run_times": ["r²SCAN relaxation of the crystal, with a search for lower electronic states, in our DFT code (8 atoms): 51 s on 32 vCPUs (AMD EPYC).", "r²SCAN Fermi sheets at 295 K, with their orbits in a magnetic field, in our DFT code (8 atoms): 250 s on 16 vCPUs (AMD EPYC 9755).", "r²SCAN Fermi sheets at 0 K, with their orbits in a magnetic field, in our DFT code, 2 runs (8 atoms): 26 to 37 s each on 16 vCPUs (AMD EPYC 9755, Intel Xeon).", "PBEsol Fermi sheets at 295 K, with their orbits in a magnetic field, in our DFT code, in which at least one calculation stopped for want of memory: 72 s on 16 vCPUs (Intel Xeon).", "PBEsol Fermi sheets at 295 K, with their orbits in a magnetic field, in our DFT code (8 atoms): 26 s on 16 vCPUs (AMD EPYC).", "LAK Fermi sheets at 295 K, with their orbits in a magnetic field, in our DFT code (8 atoms): 117 s on 16 vCPUs (AMD EPYC 9755).", "HSE06 Fermi sheets at 295 K, with their orbits in a magnetic field, in our DFT code (8 atoms): 200 s on 16 vCPUs (Intel Xeon).", "r²SCAN with spin–orbit coupling Fermi sheets at 295 K, with their orbits in a magnetic field, in our DFT code (8 atoms): 270 s on 16 vCPUs (Intel Xeon).", "PBEsol Fermi sheets at 295 K, for the sum over their triangles, in our DFT code (8 atoms): 29 s on 16 vCPUs (Intel Xeon)."]}